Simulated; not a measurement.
{"formula": "Zr6BBi2", "space_group": "P-62m", "property": "optical response and colour of a metal", "method": {"name": "r²SCAN", "program": "dft", "known_error": "In our tests on 21 metals, its reflectance near 633 nm missed the measured one by 4 percentage points in the median, but by 19 to 28 in copper, TiN and AuAl₂, and in an earlier test by 38 in VN."}, "notes": ["The spectrum is that of independent particles, without local fields or spin–orbit coupling. The free electrons' damping isn't calculated, but taken as 0.1 eV. The transitions between bands are smeared by 0.1 eV, and their lifetimes, which would smooth peaks and dips, are left out.", "A reflectance is a flat surface's at normal incidence, and the colour is that of its mirror reflection in daylight. They and ε are means over polarisations. The film is free-standing and has that mean ε, and the sunlight is AM1.5G. The sphere is far smaller than the wavelength, and a value for a range is a mean over photon energy. The dip is the lowest clear local minimum from 390 to 750 nm, and its place is only rough.", "The lowest plasmon is taken as the first energy at which ε₁ rises through zero with an ε₂ under 2, or under 5 if that zero is sharp. The strongest peak of energy loss can lie far higher. Over 8 eV ε₁ often grazes zero, so the plasmon can be many eV wide, and another zero could have counted. Its energy hasn't been tested against measurement."], "values": {"unscreened_plasma_energy_of_free_electrons_eV": 1.87, "least_unscreened_plasma_energy_over_polarisations_eV": 1.16, "polarisation_of_plasmon_and_onset": "along c", "lowest_plasmon_eV": 16.89, "interband_onset_eV": null, "reflectance_percent": {"450 nm": 42, "550 nm": 49, "633 nm": 52, "650 nm": 52}, "permittivity_at_633_nm": {"ε1": 2.9, "ε2": 21}, "dip_in_reflectance": {"wavelength_nm": 480, "reflectance_percent": 38}, "interband_ε2": {"0.5 eV": 32, "0.75 eV": 41, "1 eV": 35, "1.25 eV": 32, "1.5 eV": 31, "2 eV": 21, "3 eV": 15, "5 eV": 9.5}, "colour_CIELAB": {"L*": 75, "a*": 2, "b*": 8, "C*": 8}, "sunlight_absorbed_by_an_opaque_piece_percent": 47, "daylight_through_a_10_nm_film_percent": 27, "width_of_hyperbolic_range_eV": 0.0, "absorption_of_a_small_sphere_in_water_um2_per_um3": {"400 to 700 nm": 13, "700 to 1350 nm": 4.1}, "mean_interband_ε2_from_800_to_2500_nm": 34}, "structure": {"cell": {"a": 7.646, "c": 3.809}, "sites": [["Zr", "3f", 0.3825, 0, 0], ["Zr", "3g", 0.7737, 0, 0.5], ["B", "1a", 0, 0, 0], ["Bi", "2d", "1/3", "2/3", 0.5]], "relaxed_in": "r²SCAN", "starting_structure": "a guess, made by putting other elements into another crystal's structure, and relaxing or resizing it with learned potentials"}, "ground_state": {"method": "r²SCAN", "program": "dft", "energy_above_hull_meV_per_atom": 0, "magnetic_order": "none"}, "notes_on_the_results": {"notes": ["The free electrons' plasma energy is 1.87 eV (1.2 across c and 2.8 along c). The plasmon is given for light polarised along c, where the crystal conducts best. That polarisation's ε₁ first rises through zero at 0.42 eV, but with an ε₂ of 43 that is too damped to count as a plasmon. The lowest zero that is sharp, or has little loss, is the plasmon at 16.89 eV.", "Up to 8 eV, the mean ε₂ of the transitions between bands has local peaks of 41 at 0.8 eV and 18 at 3.8 eV. For light polarised along c, the ε₂ of the transitions between bands is already over 1 at 0.3 eV, the lowest energy that is looked at, so no onset is given. A clear window, in which it stays under 1 just above the plasmon, is looked for only where the plasmon lies under 5 eV.", "At 633 nm, depending on the polarisation, it reflects 51% across c and 55% along c, a contrast of 4 points.", "Between 0.5 and 5 eV, a small sphere of it in water absorbs with its most prominent peak at 2.48 eV, where its cross-section for each volume is 18 μm² per μm³ and ε is 1.3 + 12i for the polarisation that absorbs most. By 5 eV that cross-section has risen further, to 54. The sphere's plasmon needs ε₁ near −3.5 and a small ε₂.", "From 3.54 eV to 3.81 eV, ε₁ is negative for one polarisation and positive for another, and that is the widest of several such stretches. But to count as hyperbolic it has to be larger in size than ε₂ in both, and no such range is 0.05 eV wide. Within that stretch it comes nearest at 3.77 eV, where ε is 2.4 + 21i across c and −1.2 + 14i along c."]}, "run_times": {"this_property": ["r²SCAN single point with independent-particle optics (9 atoms, 432 k-points, 138 bands, k·p interpolation between the k-points): 1.7 min on 4 vCPUs (AMD EPYC)."]}}